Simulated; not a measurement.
{"formula": "RbCu2MnCl8", "space_group": "P-1", "property": "band gap", "method": {"name": "HSE06, without phonons or spin–orbit coupling", "program": "dft", "known_error": "In our tests on 44 magnetic insulators of 3d metals, HSE06 missed the measured gap, mostly an edge of absorption, by 0.7 eV on average, and was usually too wide."}, "notes": ["Whether the gap is direct is judged in the zone of the magnetic cell, which is twice as large as the crystal's primitive cell and folds its bands.", "HSE06 can hold up moments and open a false gap in a compound that is really a metal, as many with one d electron or a mixed valence are.", "The remaining notes are on the crystal's structure and ground state.", "r²SCAN binds monovalent Cu in halides too weakly against divalent Cu and the metal, by 0.3 to 0.5 eV for each Cu atom in our tests against measurement. So it makes the real CuCl, CuBr and CuI unstable, and halides with less Cu too stable.", "r²SCAN+U+rVV10 can choose the wrong magnetic order, or give one to a crystal that really has none."], "caution": "The crystal's structure or ground state is in some doubt; see the notes after the results.", "values": {"band_gap_eV": 1.65, "gap_type": "indirect", "least_direct_gap_eV": 1.7, "sizes_of_the_largest_moments_within_atomic_spheres_μB": {"Mn": 3.73, "Cu": 0.68, "Cl": 0.14}}, "structure": {"cell": {"a": 5.822, "b": 6.34, "c": 8.51, "alpha": 73.6, "beta": 77.04, "gamma": 86.08}, "sites": [["Rb", "1a", 0, 0, 0], ["Cu", "2i", 0.5444, 0.5017, 0.7962], ["Mn", "1g", 0, 0.5, 0.5], ["Cl", "2i", 0.1372, 0.5213, 0.7639], ["Cl", "2i", 0.2665, 0.7655, 0.3289], ["Cl", "2i", 0.29, 0.2439, 0.4503], ["Cl", "2i", 0.474, 0.2454, 0.0524]], "relaxed_in": "r²SCAN+U+rVV10 (U = 1.7 eV on Mn)", "starting_structure": "a calculated one from the Alexandria database"}, "ground_state": {"method": "r²SCAN+U+rVV10", "program": "dft", "energy_above_hull_meV_per_atom": 59, "band_gap_eV": 0.44, "magnetic_order": "antiferromagnetic"}, "notes_on_the_results": {"notes": ["The remaining notes are on the crystal's structure and ground state.", "The crystal's relaxation moved far from the starting structure."]}, "run_times": {"this_property": ["HSE06 single point with band energies (24 atoms, 18 k-points, bands at 8 k-points, spin-polarised): 2.4 min on 32 vCPUs (Intel Xeon)."]}}